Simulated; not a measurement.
{"film": "amorphous In–Ga oxide (In:Ga = 1:5)", "defect": "an oxygen vacancy", "method": "Plane-wave PAW DFT in VASP 6.6.1, with the potentials In_d, Ga_d_GW, Zn, O and H, at 450 eV, in a periodic amorphous cell of about 72 metal atoms, made self-consistent at the one k-point (¼, ¼, ¼). Each run begins with a rough one in PBEsol, which in a charged cell gives a BRMIX warning, as it starts from neutral atoms. Every run is a single point at a structure that r²SCAN relaxed in our DFT code, in a cell that a learned potential had quenched. A defect's structure is a minimum from a search about one site. It needn't be the lowest there, nor its charge the stable one. The cell has one defect for about 100 O, and a uniform background cancels any charge. Its O are matched to the perfect film's by the least movement, which also names any vacant site, and a distance from the defect is from the nearest of that site and its H. The O K edge is the absorption of X-rays by one O's 1s electron, in the dipole approximation, as the mean of three polarisations. The cell is made self-consistent, without spin, with a whole 1s electron or half of one taken from that O and from the cell, in the meta-GGA r²SCAN or LAK. With that density held, the empty levels are found at four special k-points. A line's energy is its level, plus the cost in total energy of the whole hole in the same functional, plus one constant for each method, which puts crystalline ZnO's highest peak at 537.6 eV, the median of seven published spectra, which span 1.1 eV. Lines are Gaussians, 1 eV wide at half height, and there are no vibrations or excitations of a second electron. Everything is for 528 to 548 eV. The edge is where the cross-section first reaches 0.25 Mb, the mean energy is weighted by it, and a peak is a maximum that stands out by 3% of the highest. An initial-state shift is the depth of r²SCAN's 1s level with no hole, less the mean in the perfect cell. For that, the levels of the half of the atoms that lie furthest from the defect are aligned with the perfect cell's. The O is the hydroxyl's, or at a vacancy the one within 4 Å whose level the vacancy changes most, up or down. It's compared with the O at the same site of the perfect film. A film's spectrum would be the mean over all its O. The initial-state shifts aren't corrected for the charged defect's periodic images or background. In, Ga and Zn count as bonded to O within 2.65, 2.35 and 2.5 Å, and to H within 2.45, 2.2 and 2.25, and H to O within 1.3.", "film's_making": "The film is modelled by 8 cubic, periodic and stoichiometric cells of 180 atoms, with no surface and no hydrogen of their own. A learned potential cooled each from a melt, at 10 K/ps from 1,900 to 700 K, at no pressure. r²SCAN relaxed the cells to zero pressure, though a cube keeps a shear stress of about 1 GPa, and aged them: it put a vacancy (neutral, and +2) or a proton at each O, or a hydride beside each metal atom, relaxed, undid that and relaxed again, and kept any form that was over 0.04 eV lower with no O–O or metal–metal bond. A wider search can still find lower ones. A sputtered or ALD film isn't made so, and its structure may differ.", "known_errors": "At three sites in r²SCAN with a whole hole, a 3×3×3 mesh in place of the four k-points changed the cross-section by 1% on average, and moved the edge and peaks by at most 0.1 eV, though a faint peak can come or go. No larger cell was tried, and no second code has repeated a spectrum.", "lab_check": "Six measured peaks of crystalline β-Ga₂O₃, In₂O₃ and Mg(OH)₂ were compared with our nearest ones. On the scale that we had fixed beforehand, from the highest peaks of ZnO and MgO, r²SCAN's with a whole hole were 1.0 eV off on average, or 30% of the peaks' spacing, which misses our bar of 15%. That matched different peaks of MgO, so after seeing the spectra we set the scale here on ZnO alone. On it the miss is 0.5 eV (15%) with a whole hole in either functional, which is no fresh test. Half a hole does as well on the oxides, but gives no separate first peak in the hydroxide. The heights weren't checked, and we found no measured spectrum of a film like these or of a defect.", "series": "O K edges: oxygen vacancies in amorphous In–Ga oxide (In:Ga = 1:5)", "cell": {"name": "cell 6, site 127", "atoms_with_no_defect": "In12 Ga60 O108", "side_Å": 13.13, "film's_density_g/cm³": 5.5}, "charge": "+2", "metals_about_the_vacant_site_in_the_perfect_film": "InGa2", "atoms_within_4_Å_of_the_defect_or_described_below,_by_their_numbers_in_this_cell,_xyz_in_Å": "the vacant site: 0.00 0.00 0.00; Ga 63: 0.33 0.94 -1.93; O 143: -0.02 2.19 -0.65; In 7: -1.17 1.69 1.04; Ga 13: 0.66 -2.62 0.21; O 104: 1.75 -0.17 -2.11; O 100: -0.95 -2.39 1.09; O 176: 2.11 -1.72 0.74; Ga 41: 2.69 0.06 1.08; O 73: 1.64 0.70 2.38; O 135: -1.30 0.42 -2.67; O 158: -1.49 0.31 2.66; O 165: -2.94 0.88 0.18; O 144: 2.89 1.35 -0.22; O 114: 0.68 -2.72 -1.60; Ga 42: -1.27 -1.51 2.70; O 103: -0.20 2.86 2.50; Ga 68: 2.24 -2.08 -2.53", "O": "atom 143", "is": "the most changed O within 4 Å", "neighbours_(and_how_many_O_each_metal_has)": "Ga at 1.82 Å (4 O), Ga at 1.97 Å (4 O), In at 2.10 Å (5 O)", "from_the_defect_Å": 2.28, "in_the_perfect_film": "Ga at 1.86 Å (5 O), Ga at 1.87 Å (4 O), In at 2.22 Å (6 O)", "moved_from_there_Å": 0.4, "initial-state_shift_in_r²SCAN_eV": 0.83, "of_which_the_change_from_the_perfect_film_eV": 1.11, "absorption_in_the_perfect_film": {"cross-section_in_Mb_at_every_0.5_eV_from_528_eV": {"r²SCAN, whole hole": "0.00 0.00 0.00 0.00 0.00 0.00 0.00 0.02 0.07 0.18 0.39 0.69 1.06 1.25 1.07 0.84 0.72 0.71 0.78 0.97 1.06 0.97 0.83 0.66 0.54 0.51 0.50 0.45 0.37 0.28 0.27 0.31 0.33 0.35 0.37 0.37 0.33 0.31 0.34 0.36 0.34", "r²SCAN, half a hole": "0.00 0.00 0.00 0.00 0.00 0.01 0.02 0.05 0.10 0.20 0.34 0.51 0.78 1.01 1.07 1.00 0.84 0.75 0.86 1.10 1.18 1.22 1.16 0.94 0.79 0.76 0.72 0.60 0.44 0.35 0.36 0.38 0.40 0.44 0.46 0.42 0.38 0.39 0.42 0.39 0.36", "LAK, whole hole": "0.00 0.00 0.00 0.00 0.00 0.00 0.01 0.03 0.08 0.18 0.38 0.68 1.05 1.24 1.07 0.84 0.70 0.69 0.76 0.95 1.02 0.91 0.78 0.63 0.51 0.49 0.49 0.45 0.36 0.28 0.27 0.30 0.33 0.34 0.36 0.36 0.33 0.30 0.34 0.35 0.32"}, "peaks_in_eV_(and_Mb)": {"r²SCAN, whole hole": "534.5 (1.25), 537.9 (1.06), 545.2 (0.38)", "r²SCAN, half a hole": "535.0 (1.07), 538.6 (1.22), 544.9 (0.46), 547.0 (0.42)", "LAK, whole hole": "534.5 (1.24), 537.8 (1.03), 545.3 (0.37)"}, "edge_eV": {"r²SCAN, whole hole": 532.69, "r²SCAN, half a hole": 532.68, "LAK, whole hole": 532.71}, "mean_energy_eV": {"r²SCAN, whole hole": 538.67, "r²SCAN, half a hole": 539.08, "LAK, whole hole": 538.66}}, "absorption_with_the_defect": {"cross-section_in_Mb_at_every_0.5_eV_from_528_eV": {"r²SCAN, whole hole": "0.00 0.00 0.00 0.00 0.00 0.00 0.06 0.20 0.23 0.27 0.59 0.96 1.16 1.10 0.87 0.72 0.72 0.73 0.74 0.80 0.80 0.77 0.76 0.75 0.64 0.50 0.41 0.36 0.35 0.36 0.36 0.36 0.34 0.33 0.33 0.32 0.32 0.34 0.35 0.35 0.35", "r²SCAN, half a hole": "0.00 0.00 0.00 0.00 0.00 0.01 0.05 0.17 0.27 0.34 0.48 0.68 0.86 1.04 1.07 0.98 0.89 0.85 0.86 0.89 0.92 0.96 1.04 1.06 0.86 0.66 0.54 0.49 0.47 0.45 0.46 0.44 0.42 0.42 0.39 0.37 0.38 0.40 0.40 0.41 0.38", "LAK, whole hole": "0.00 0.00 0.00 0.00 0.00 0.02 0.13 0.25 0.19 0.28 0.60 0.96 1.08 0.99 0.80 0.73 0.74 0.72 0.73 0.78 0.78 0.77 0.77 0.72 0.59 0.46 0.39 0.34 0.34 0.36 0.36 0.36 0.34 0.33 0.34 0.32 0.31 0.34 0.35 0.34 0.34"}, "peaks_in_eV_(and_Mb)": {"r²SCAN, whole hole": "534.1 (1.17), 537.7 (0.81)", "r²SCAN, half a hole": "534.8 (1.08), 539.3 (1.08)", "LAK, whole hole": "531.5 (0.26), 533.9 (1.08), 537.7 (0.79)"}, "edge_eV": {"r²SCAN, whole hole": 532.44, "r²SCAN, half a hole": 531.88, "LAK, whole hole": 531.44}, "mean_energy_eV": {"r²SCAN, whole hole": 538.47, "r²SCAN, half a hole": 538.83, "LAK, whole hole": 538.44}}, "change_from_the_perfect_film_eV": {"edge": {"r²SCAN, whole hole": -0.26, "r²SCAN, half a hole": -0.8, "LAK, whole hole": -1.27}, "mean energy": {"r²SCAN, whole hole": -0.21, "r²SCAN, half a hole": -0.25, "LAK, whole hole": -0.22}}, "run_times": ["r²SCAN ground state, with core levels and field gradients, in VASP, 2 runs (179 to 180 atoms): 633 to 748 s each on 16 vCPUs (Intel Xeon).", "r²SCAN single point with a core hole, and its absorption at that density, in VASP, 2 runs (179 to 180 atoms): 2,026 to 2,804 s each on 16 vCPUs (AMD EPYC, Intel Xeon).", "r²SCAN single point with half a core hole, and its absorption at that density, in VASP, 2 runs (179 to 180 atoms): 2,542 to 3,304 s each on 16 vCPUs (AMD EPYC).", "LAK single point with a core hole, and its absorption at that density, in VASP, 2 runs (179 to 180 atoms): 2,786 to 3,534 s each on 16 vCPUs (AMD EPYC).", "LAK ground state, with core levels and field gradients, in VASP, 2 runs (179 to 180 atoms): 712 to 1,051 s each on 16 vCPUs (AMD EPYC, Intel Xeon)."]}